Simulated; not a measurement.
{"formula": "ScSe2", "space_group": "P-1", "property": "large polarons", "method": {"name": "r²SCAN+rVV10, by Fröhlich's model and Feynman's solution of it, from the band masses, the Born charges and the vibrations at Γ, with the response to a field in r²SCAN", "program": "dft", "known_error": "In our tests on six simple semiconductors and halides, the electrons' coupling lay within 20% of the value that follows from measurements in five (listed by Devreese, arXiv:cond-mat/0004497) and was half of it in CuCl (whose measured phonon we took from memory), and holes, edges of d or f bands and compounds of Pb, Bi or Po weren't tested."}, "notes": ["Spin–orbit coupling is left out. Where an edge is made of the levels of Se, other than s levels, it can change that carrier's mass severalfold, and the other values change with the mass.", "Masses are in electron masses, at the polar phonons' energy from each band edge, and α is the Fröhlich coupling. The model leaves out short-range forces, which can trap a carrier whatever its α.", "Here k is in the reciprocal vectors of the cell that is given.", "The remaining notes are on the crystal's structure and ground state.", "The gap in r²SCAN+rVV10 is typically 20 to 30% too narrow, by our tests."], "caution": "Some of these results are doubtful; see the notes after them.", "structure": {"cell": {"a": 3.852, "b": 5.966, "c": 7.122, "alpha": 69.81, "beta": 82.59, "gamma": 81.03}, "sites": [["Sc", "2i", 0.1973, 0.4657, 0.2272], ["Se", "2i", 0.2119, 0.7845, 0.8686], ["Se", "2i", 0.4061, 0.3044, 0.614]], "relaxed_in": "r²SCAN+rVV10", "starting_structure": "a calculated one from the Alexandria database"}, "values": {"electron_frohlich_coupling": 0.932, "electron_polaron_binding_meV": 30, "electron_polaron_mass_m_e": 0.58, "hole_frohlich_coupling": 0.932, "hole_polaron_binding_meV": 31, "hole_polaron_mass_m_e": 0.55, "mean_longitudinal_polar_phonon_meV": 32}, "ground_state": {"method": "r²SCAN+rVV10", "program": "dft", "energy_above_hull_meV_per_atom": 107, "magnetic_order": "none"}, "notes_on_the_results": {"notes": ["ε∞ is 8.74 and ε₀ is 15.6, and 1/ε∞ − 1/ε₀, as a mean over directions, is 0.0520. The longitudinal polar modes that screen most lie between 21 and 39 meV.", "Electrons, at the zone-boundary point k = (0.5, 0.5, 0): the conductivity mass is 0.47, and α uses ⟨√m⟩² = 0.64. Summed over the polar modes, α is 0.93, and with a mean phonon of 32 meV the length √(ħ/2mω) is 13.6 Å. The polaron is bound by 30.4 meV, and its mass is 0.58. With the band's anisotropy, the coupling is taken to add to the polaron's mass as α = 1.19 would in a round band. By direction and band, the masses run from about 0.21 to 3.9 or more, so one mass stands for them only roughly. Another valley at the zone-boundary point k = (0.5, 0, 0.5), 0.11 eV further from the gap, is left out.", "Holes, at the zone-boundary point k = (0, 0, 0.5): the conductivity mass is 0.43, and α uses ⟨√m⟩² = 0.63. Summed over the polar modes, α is 0.93, and with a mean phonon of 32 meV the length √(ħ/2mω) is 13.6 Å. The polaron is bound by 30.6 meV, and its mass is 0.55. With the band's anisotropy, the coupling is taken to add to the polaron's mass as α = 1.31 would in a round band. By direction and band, the masses run from about 0.17 to 4.0 or more, so one mass stands for them only roughly.", "With so narrow a calculated gap, ε∞ and a light band's mass can be far off, and the polarons' values with them.", "The remaining notes are on the crystal's structure and ground state.", "Another structure of this formula, one from Alexandria in space group C2/m, lies 53 meV per atom below the crystal."]}, "run_times": {"this_property": ["r²SCAN+rVV10 finite-difference Γ-point phonons with their ground state (6 atoms, 112 k-points): 70 s on 16 vCPUs (Intel Xeon).", "r²SCAN DFPT permittivity and Born charges with their ground state (6 atoms, 112 k-points, further k-points of its own for the field's response): 89 s on 16 vCPUs (Intel Xeon).", "r²SCAN+rVV10 single point with band energies, 2 runs (6 atoms, 72 k-points, bands at 189 k-points): 9 s each on 16 vCPUs (Intel Xeon).", "r²SCAN+rVV10 single point with band energies, 4 runs (6 atoms, 72 k-points): from 10 s (bands at 7 k-points) to 16 s (bands at 15 k-points) on 4 vCPUs (Intel Xeon), summing to 52 s.", "Together these used 51 vCPU-minutes."]}}